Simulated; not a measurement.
{"formula": "Bi7Nb3O18", "space_group": "P1", "property": "point defect", "of": {"defect": "Sm on Bi's site", "site": ["Bi", "1a", 0.6207, 0.8027, 0.6151]}, "method": {"name": "r²SCAN supercell at one k-point, searched from several starting structures in PBEsol, corrected for its size, and set against HSE06's band edges, with the 4f electrons of Sm held in the core, as many as Sm³⁺ has", "program": "VASP 6.6.1, with our DFT code for the band edges and the permittivity, and pydefect 0.10.1 for the correction", "known_error": "This sort of defect wasn't checked systematically, but donors' levels deeper than 0.1 eV were 0.4 eV from measured ones on average, and anion vacancies' 0.6 eV; any level at which the 4f shell of Sm gains or loses an electron is missing, and so is any charge that needs one; formation energies were 0.5 eV off for Schottky and Frenkel pairs, nearly all in halides, and a like calculation of neutral oxygen vacancies was 0.8 eV off."}, "notes": ["Charges from +2 to −2 were calculated, in a supercell of 112 atoms whose images lie 10.1 Å apart. There, at one mean-value k-point, away from Γ, VASP relaxed 16 defect structures with PBEsol, and then, with r²SCAN, the best at each charge that the defect held. A relaxation stops, often at its first step in the second functional, once it is predicted to gain under 4 meV more in the first or 8 meV in the second, and that gain is counted. One that runs out of steps may have up to 50 meV left. The size correction (after Kumagai and Oba) uses a static permittivity of 44 to 188 by axis. Of three sites it is on the one that is lowest at a charge of 0, by 0.17 and 0.86 eV in PBEsol. Its other charges were started only there, and on another site its levels may differ. Of the 14 sites that Bi has, only three were calculated.", "The 4f electrons of Sm are held in the core, so any band edge, level or trapping that they would bring is left out.", "An electron that might trap itself beside it wasn't sought. This Sm has no valence electron left to give once the defect's charge is 0, so at +2 the further holes are on the host's atoms, some of which may have formed a new bond. Only the nearest neighbours are listed, so longer bonds may be left out."], "caution": "Some of these results are doubtful; see the notes after them.", "values": {"stable_charges": null, "transition_levels": null, "formation_energy_with_fermi_level_at_valence_band_top_eV": null, "formation_energy_with_fermi_level_in_mid_gap_eV": null}, "structure": {"cell": {"a": 6.668, "b": 7.623, "c": 16.656, "alpha": 103.24, "beta": 94.14, "gamma": 89.88}, "sites": [["Bi", "1a", 0, 0, 0], ["Bi", "1a", 0.0015, 0.4763, 0.9748], ["Bi", "1a", 0.1232, 0.5371, 0.6171], ["Bi", "1a", 0.1406, 0.034, 0.585], ["Bi", "1a", 0.2925, 0.9032, 0.7952], ["Bi", "1a", 0.3558, 0.3866, 0.7932], ["Bi", "1a", 0.4653, 0.7543, 0.0148], ["Bi", "1a", 0.4717, 0.2506, 0.0156], ["Bi", "1a", 0.6207, 0.8027, 0.6151], ["Bi", "1a", 0.6341, 0.2884, 0.5858], ["Bi", "1a", 0.6558, 0.0942, 0.1995], ["Bi", "1a", 0.7116, 0.5876, 0.1878], ["Bi", "1a", 0.9094, 0.7052, 0.4107], ["Bi", "1a", 0.9807, 0.2176, 0.4032], ["Nb", "1a", 0.1827, 0.8373, 0.1869], ["Nb", "1a", 0.1871, 0.3336, 0.1899], ["Nb", "1a", 0.4289, 0.4612, 0.4153], ["Nb", "1a", 0.4283, 0.9552, 0.409], ["Nb", "1a", 0.828, 0.6408, 0.7931], ["Nb", "1a", 0.832, 0.1337, 0.7889], ["O", "1a", 0.1171, 0.5028, 0.4337], ["O", "1a", 0.1224, 0.9274, 0.4429], ["O", "1a", 0.1278, 0.5774, 0.7581], ["O", "1a", 0.1327, 0.1736, 0.7752], ["O", "1a", 0.1322, 0.5953, 0.1989], ["O", "1a", 0.1592, 0.312, 0.0578], ["O", "1a", 0.1628, 0.7367, 0.0595], ["O", "1a", 0.2405, 0.0745, 0.1568], ["O", "1a", 0.2865, 0.8257, 0.6622], ["O", "1a", 0.3016, 0.9282, 0.2965], ["O", "1a", 0.3054, 0.9779, 0.9635], ["O", "1a", 0.3088, 0.3613, 0.2959], ["O", "1a", 0.3125, 0.4678, 0.9316], ["O", "1a", 0.3326, 0.3179, 0.644], ["O", "1a", 0.3511, 0.217, 0.4355], ["O", "1a", 0.4593, 0.9723, 0.5348], ["O", "1a", 0.4656, 0.6941, 0.39], ["O", "1a", 0.4696, 0.562, 0.5333], ["O", "1a", 0.4891, 0.3628, 0.1545], ["O", "1a", 0.4911, 0.7858, 0.1557], ["O", "1a", 0.5519, 0.0939, 0.8005], ["O", "1a", 0.5569, 0.6995, 0.7945], ["O", "1a", 0.6403, 0.0342, 0.0708], ["O", "1a", 0.6926, 1.0045, 0.3986], ["O", "1a", 0.6964, 0.3936, 0.3994], ["O", "1a", 0.7347, 0.5231, 0.0625], ["O", "1a", 0.7759, 0.1363, 0.6702], ["O", "1a", 0.7879, 0.5348, 0.6638], ["O", "1a", 0.8018, 0.4079, 0.8187], ["O", "1a", 0.8816, 0.7772, 0.5374], ["O", "1a", 0.8963, 0.8797, 0.7609], ["O", "1a", 0.9068, 0.1592, 0.9102], ["O", "1a", 0.9094, 0.8968, 0.1963], ["O", "1a", 0.9101, 0.2941, 0.2004], ["O", "1a", 0.9254, 0.7499, 0.9043], ["O", "1a", 0.9693, 0.2602, 0.5312]], "relaxed_in": "r²SCAN", "starting_structure": "a guess, made by putting other elements into another crystal's structure, and relaxing or resizing it with learned potentials"}, "ground_state": {"method": "r²SCAN", "program": "our DFT code", "energy_above_hull_meV_per_atom": 1, "magnetic_order": "none"}, "notes_on_the_results": {"notes": ["The band edges are HSE06's, by our DFT code, 3.3 eV apart. Aligned by the mean electrostatic potential, HSE06's valence-band top lies 0.46 eV below r²SCAN's, and its conduction-band bottom 0.32 eV above r²SCAN's, whose gap is 2.47 eV with the supercell's settings. These values leave out spin–orbit coupling, which hardly changes the ground state's gap. Unless it is said below, a deep level stays put while those edges move, so its depth changes by that edge's shift.", "The defect's levels aren't settled, since the search for a trapped hole found only one that has at most a quarter of its orbital on any one atom, and whose depth this method can't give. Such a carrier can still be a small polaron that one atom shares with its neighbours. By r²SCAN or r²SCAN+rVV10, with the self-interaction taken out, most that we examined had over two thirds of their orbital on seven atoms.", "What follows is what came out all the same, and none of it is settled. As the Fermi level rises through the gap, the defect's charge goes from +2 to 0. (+2/0) isn't settled: at a charge of +1, its electron might trap itself in so polar a crystal, and no distortion that would trap it was calculated. Whatever that state's energy, the charges +2 and 0 cross 0.77 eV above the valence-band top and 2.48 eV below the conduction-band bottom. The charge of 0 may not be stable at all, since the state at a charge of +1 may lie lower.", "At a charge of 0, it has 7 O at 2.32 to 2.50 Å, where Bi had 6 O at 2.21 to 2.68 Å. At a charge of +2, it has 7 O at 2.31 to 2.47 Å, where Bi had 6 O at 2.21 to 2.68 Å.", "Formation energy, not settled: 0.30 eV with the Fermi level in mid-gap (−1.24 eV at the valence-band top and 0.30 eV at the conduction-band bottom), under the conditions of growth that favour the defect most, with chemical potentials, counted from the elements at 0 K, of −8.35 eV for Sm and −1.58 eV for Bi, in equilibrium with solid Bi₃NbO₇ (structure by analogy) and solid SmNbO₄ from the Materials Project. Where the energy is below zero, the defect would form until it had moved the Fermi level.", "These further numbers aren't settled. At a charge of +1 the search for a trapped hole found one that is bound by 0.45 eV, but only 24% of it lies on its leading atom. The distortion that traps the hole costs 0.73 eV, so that its light would peak at 2.07 eV. With a calculated band mass of 2.1 free-electron masses, a hydrogen-like model would bind the electron at a charge of +1 by roughly 0.012 eV.", "The remaining notes are on the crystal's structure and ground state.", "Without spin–orbit coupling, a wide gap in r²SCAN of an oxide of Bi is typically within about 10% of the measured edge of absorption."]}, "run_times": {"this_property": ["Our DFT code, r²SCAN single point (56 atoms, 12 k-points): 19 s on 16 vCPUs (AMD EPYC).", "Our DFT code, HSE06 single point with band energies (56 atoms, 12 k-points, bands at 2 k-points): 11 min on 32 vCPUs (AMD EPYC).", "Our DFT code, r²SCAN single point with band energies (56 atoms, 32 k-points, bands at 4 k-points): 67 s on 16 vCPUs (Intel Xeon).", "Our DFT code, r²SCAN DFPT Γ-point phonons, permittivity and Born charges with their ground state (56 atoms, 24 k-points, further k-points of its own for the field's response): 92 min on 16 vCPUs (AMD EPYC).", "pydefect, finite-size charge corrections, 21 runs: 2 to 9 s each on 4 vCPUs, summing to 86 s.", "Its runs, timed or not, include those on the perfect crystal, and any on an element, but not those behind its hull of competing phases."]}}